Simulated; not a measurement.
{"formula": "K3CuCd2F9", "space_group": "C2/m", "property": "relaxed structure and formation energy", "method": {"name": "r²SCAN", "program": "dft", "known_error": "On oxides and halides in our tests, it missed measured formation enthalpies by 0.07 eV per atom and volumes by 1% on average. Its competing phases and elements may have used any of our builds. Put on one zero, their energies agreed within 0.13 meV per atom in nine of ten, but about one magnetic run in fifty ended in another state."}, "notes": ["A learned potential took the relaxation's first steps, and DFT finished it. No distortion of lower symmetry was looked for, except any that an order of spins or orbitals brings, so the crystal may be unstable against one.", "The hull is built from a list of measured and predicted phases of these elements, in the same method. Most of those were relaxed by a learned potential and then loosely by DFT, which in a few left the potential's cell as it was.", "In our tests the cohesive energies of 22 transition metals missed by 0.4 eV per atom on average, and a compound carries its elements' errors in proportion.", "A label such as K1 counts that element's sites, in the structure's order.", "The formation energy is relative to bcc K, fcc Cu, hcp Cd and F₂ molecules.", "Our list of phases has no other structure of this formula, so none was compared.", "Its gap is called direct or indirect in the zone of the magnetic cell, which is twice as large as the crystal's primitive cell and folds its bands.", "r²SCAN can choose the wrong magnetic order, or give one to a crystal that really has none."], "caution": "Some of these results are doubtful; see the notes after them.", "values": {"formation_energy_eV_per_atom": -2.575, "energy_above_hull_meV_per_atom": 26, "cohesive_energy_eV_per_atom": 3.67, "band_gap_eV": 1.01, "gap_is_direct": true, "least_direct_gap_eV": 1.01, "density_g_per_cm3": 4.16, "volume_Å3_per_atom": 15.33, "magnetic_order": "antiferromagnetic", "kind_of_order_is_decided_in_this_method": true, "net_moment_μB_per_formula_unit": 0.0, "dimensions_of_bonding": 3, "is_polar": false, "nearest_neighbours_Å": {"Cu–F": 1.88, "Cd–F": 2.18, "K–F": 2.67}, "neighbours": {"K1": "12 F (2 at 2.67 and 10 at 2.99 to 3.22 Å, the nearest two 180° apart) [KF₁₂ cuboctahedron]", "K2": "11 F at 2.80 to 3.15 Å [1 more F at 3.53 Å]", "Cu": "6 F (2 at 1.88 and 4 at 2.09 Å) [CuF₆ octahedron, uneven bonds]", "Cd": "6 F (2 at 2.18, 3 at 2.20 and 1 at 2.24 Å) [CdF₆ octahedron, angles 85 to 96°]", "F1 and F2": "2 Cd at 2.20 Å (180° apart) and 4 K at 2.95 to 3.02 Å", "F3": "1 Cu at 1.88 Å, 1 Cd at 2.24 Å (Cu–F–Cd 156°) and 3 K (1 at 2.67 and 2 at 3.04 Å)", "F4": "1 Cu at 2.09 Å, 1 Cd at 2.18 Å (Cu–F–Cd 167°) and 4 K at 2.80 to 3.22 Å"}, "shortest_distances_of_other_pairs_Å": {"K–Cd": 3.61, "K–Cu": 3.66}, "lowest_mixture_of_other_formulas": [{"formula": "KCdF3", "space_group": "Pnma", "share_of_atoms": 0.667, "formation_energy_eV_per_atom": -2.707, "structure_is_from": "the Materials Project"}, {"formula": "KCuF3", "space_group": "I4/mcm", "share_of_atoms": 0.333, "formation_energy_eV_per_atom": -2.39, "structure_is_from": "the Materials Project"}], "energy_above_that_mixture_meV_per_atom": 26}, "structure": {"cell": {"a": 10.344, "b": 6.036, "c": 7.371, "beta": 92.12}, "sites": [["K", "2a", 0, 0, 0], ["K", "4i", 0.3388, 0, 0.3259], ["Cu", "2c", 0, 0, 0.5], ["Cd", "4i", 0.3269, 0, 0.8163], ["F", "2b", 0, 0.5, 0], ["F", "4e", 0.25, 0.25, 0], ["F", "4i", 0.126, 0, 0.6902], ["F", "8j", 0.104, 0.2438, 0.3655]], "relaxed_in": "r²SCAN", "before_relaxation": {"source": "a calculated one from the Alexandria database", "space_group": "P-3m1", "cell": {"a": 6.119, "c": 7.528}, "sites": [["K", "1a", 0, 0, 0], ["K", "2d", "1/3", "2/3", 0.3359], ["Cu", "1b", 0, 0, 0.5], ["Cd", "2d", "1/3", "2/3", 0.8209], ["F", "3e", 0.5, 0, 0], ["F", "6i", 0.1587, 0.8413, 0.6545]]}}, "notes_on_the_results": {"notes": ["The crystal's relaxation began in space group P-3m1 with 15 atoms in the primitive cell, and didn't keep that symmetry.", "Through its 6 F, Cu shares corners with 6 Cd. Through its 6 F, Cd shares corners with 3 Cu and 3 Cd (Cd–F–Cd 180°). That count leaves out K.", "Without a U, the gap in r²SCAN of a compound with moments on an open d shell can be several times too narrow."]}, "run_times": {"relaxation_and_ground_state": ["The learned potential PET-MAD, first guess at the structure, which DFT may not use (15 atoms): 9 s on 4 vCPUs (AMD EPYC).", "r²SCAN single point, 4 runs (15 atoms): from 13 s (36 k-points, spin-polarised) to 26 s (144 k-points, spin-polarised, light settings) on 4 vCPUs (Intel Xeon), summing to 80 s.", "r²SCAN single point, 13 runs (spin-polarised): from 9 s (15 atoms, 100 k-points, light settings) to 43 s (30 atoms, 96 k-points) on 16 vCPUs (Intel Xeon), summing to 5.7 min.", "r²SCAN relaxation, 4 runs (spin-polarised): from 12 s (15 atoms, 144 k-points, 4 steps) to 58 s (15 atoms, 84 k-points, 10 steps) on 16 vCPUs (Intel Xeon), summing to 2.2 min.", "r²SCAN single point with band energies, 3 runs (30 atoms, 96 k-points, spin-polarised): from 39 s (bands at 10 k-points) to 53 s (bands at 26 k-points) on 16 vCPUs, summing to 2.3 min.", "Together these used 2.8 vCPU-hours."]}}